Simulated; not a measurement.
{"formula": "CaBO2(OH)", "space_group": "P2_1/c", "property": "effective masses", "method": {"name": "r²SCAN without spin–orbit coupling or phonons, as the bare bands' conductivity masses, averaged over each edge's carriers at 300 K", "program": "The DFT code and BoltzTraP2 26.3.1", "known_error": "We have no test on bands as narrow as its holes', whose masses depend strongly on the functional, and whose real carriers often hop as small polarons, while in our tests the electrons' masses of 12 semiconductors were 8% off HSE06's."}, "notes": ["A carrier's mass is the harmonic mean over directions.", "The distance to the next band is the least at one k-point, among the states within 0.1 eV of the edge.", "Coordinates of k are in the reciprocal axes of the conventional cell.", "The remaining notes are on the crystal's structure and ground state.", "The gap in r²SCAN is typically 20 to 30% too narrow, by our tests."], "caution": "The crystal's structure or ground state is in some doubt; see the notes after the results.", "structure": {"cell": {"a": 3.549, "b": 9.538, "c": 8.035, "beta": 110.96}, "sites": [["Ca", "4e", 0.0787, 0.0073, 0.2881], ["H", "4e", 0.2032, 0.7379, 0.6481], ["B", "4e", 0.2886, 0.2369, 0.0748], ["O", "4e", -0.0085, 0.1679, 0.9318], ["O", "4e", 0.3104, 0.1204, 0.5738], ["O", "4e", 0.4793, 0.6534, 0.2903]], "relaxed_in": "r²SCAN", "starting_structure": "a calculated one from the Materials Project"}, "values": {"electron_mass_mₑ": 0.53, "electron_masses_by_direction_mₑ": {"at 20° from [10−1]": 0.43, "at 24° from [101]": 0.58, "along b": 0.62}, "electron_density_of_states_mass_mₑ": 0.53, "effective_density_of_conduction_states_at_300_K_per_cm3": 9.6e+18, "conduction_bottom_at": "Γ", "distance_to_the_next_conduction_band_eV": 0.96, "hole_mass_mₑ": 3.5, "hole_masses_by_direction_mₑ": {"at 23° from [101]": 1.7, "along b": 4.3, "at 21° from [10−1]": 31}, "hole_density_of_states_mass_mₑ": 6.9, "effective_density_of_valence_states_at_300_K_per_cm3": 4.5e+20, "valence_top_at": "near k = (0.12, 0, −0.23)", "distance_to_the_next_valence_band_eV": 0.01}, "ground_state": {"method": "r²SCAN", "program": "dft", "energy_above_hull_meV_per_atom": 0, "magnetic_order": "none"}, "notes_on_the_results": {"notes": ["The valence band comes within 0.02 eV of its top at Γ too.", "The remaining notes are on the crystal's structure and ground state.", "Learned potentials relaxed some other structures of this formula and put them higher, and DFT didn't calculate them, so one may still be lower."]}, "run_times": {"this_property": ["r²SCAN single point with band energies, 5 runs (24 atoms, 40 k-points): from 9 s (bands at 74 k-points) to 17 s (bands at 290 k-points) on 16 vCPUs (AMD EPYC), summing to 65 s.", "r²SCAN single point with band energies (24 atoms, 40 k-points, bands at 1 k-point): 9 s on 4 vCPUs (AMD EPYC).", "BoltzTraP2, band interpolation and Boltzmann transport (24 atoms, 6 bands, 589 irreducible k-points): 9 s on 4 vCPUs (AMD EPYC).", "Together these used 19 vCPU-minutes."]}}